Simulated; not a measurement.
{"series": "Core levels after adsorption of the compounds MCl4 on bare Rh(111)", "what_changes": "the central atom M", "about": "These values are gathered from the members' own records, and the series may have further members that aren't given here. A pair of members is compared in the methods that have both. The methods disagree on it if two put it in opposite orders, each by more than any stated margin, and it's otherwise too close to tell if one is within that margin. Signs are counted likewise. A percentage is null where the mean size is within the margin. Agreement between methods doesn't show that they're right.", "quantities": [{"quantity": "shift of the named atom's line from the free molecule's, in eV", "methods_and_checks": ["Plane-wave PAW DFT in VASP 6.6.1, as the difference of total energies with and without a core hole, corrected on a surface for the hole's periodic images. Each functional takes the same structure, which r²SCAN+rVV10 in our DFT code relaxed, mostly from a learned potential's proposal. Each element's binding energies are tied to one measured line, so the functionals' agreement on their size shows little, and it's their changes between members that test them. The runs have a frozen core, and on our test molecules r²SCAN's 2p shifts of Al, Si, P and S were on average 6 to 7% larger than all-electron PySCF's, by up to 0.6 eV, and some metals' were off by as large a share or more. A small shift whose initial- and final-state parts nearly cancel can be off by a larger one. A member with unlike atoms of an element gives the sort that its note names. Unless the quantity names an element, that atom can be of another element from one member to the next, as the one that binds comes first. Outside metals each face has its own zero, its vacuum level, so a change of binding energy between faces includes that of their potentials, and spectra wouldn't show it as it stands. Members can differ in their site and coverage, and their own records have the known errors."], "members": [{"member": "SiCl4", "note": "2p3/2 of Si in SiCl4, bonded to 4 Cl; counted from free SiCl4's Si bonded to 4 Cl; its sort is unchecked against measurements", "r²SCAN": -1.58, "RPBE": -1.76, "PBEsol": -1.58}, {"member": "TiCl4", "note": "2p3/2 of Ti in TiCl4, bonded to 4 Cl, and to Rh of the surface; counted from free TiCl4's Ti bonded to 4 Cl; its own record has a doubt; its sort is unchecked against measurements. The runs have no spin, and for such a Ti cases with and without spin compare poorly.", "RPBE": -4.8, "PBEsol": -4.47}, {"member": "ZrCl4", "note": "3d5/2 of Zr in ZrCl4, bonded to 4 Cl, and to 4 Rh of the surface; counted from free ZrCl4's Zr bonded to 4 Cl; its sort is unchecked against measurements", "r²SCAN": -3.89, "RPBE": -3.84, "PBEsol": -3.56}, {"member": "HfCl4", "note": "4f7/2 of Hf in HfCl4, bonded to 4 Cl, and to 3 Rh of the surface; counted from free HfCl4's Hf bonded to 4 Cl; its sort is unchecked against measurements", "r²SCAN": -3.51, "RPBE": -3.46}]}, {"quantity": "Cl 2p3/2 binding energy from the Fermi level, in eV", "methods_and_checks": ["Plane-wave PAW DFT in VASP 6.6.1, as the difference of total energies with and without a core hole, corrected on a surface for the hole's periodic images. Each functional takes the same structure, which r²SCAN+rVV10 in our DFT code relaxed, mostly from a learned potential's proposal. Each element's binding energies are tied to one measured line, so the functionals' agreement on their size shows little, and it's their changes between members that test them. The runs have a frozen core, and on our test molecules r²SCAN's 2p shifts of Al, Si, P and S were on average 6 to 7% larger than all-electron PySCF's, by up to 0.6 eV, and some metals' were off by as large a share or more. A small shift whose initial- and final-state parts nearly cancel can be off by a larger one. A member with unlike atoms of an element gives the sort that its note names. Unless the quantity names an element, that atom can be of another element from one member to the next, as the one that binds comes first. Outside metals each face has its own zero, its vacuum level, so a change of binding energy between faces includes that of their potentials, and spectra wouldn't show it as it stands. Members can differ in their site and coverage, and their own records have the known errors."], "members": [{"member": "SiCl4", "note": "2p3/2 of Cl in SiCl4, bonded to Si, and to Rh of the surface; its sort is unchecked against measurements", "r²SCAN": 200.5, "RPBE": 200.36, "PBEsol": 200.27}, {"member": "TiCl4", "note": "2p3/2 of Cl in TiCl4, bonded to Ti, and to 2 Rh of the surface; its sort is unchecked against measurements", "r²SCAN": 198.7, "RPBE": 198.73, "PBEsol": 198.76}, {"member": "ZrCl4", "note": "2p3/2 of Cl in ZrCl4, bonded to Zr, and to Rh of the surface; its sort is unchecked against measurements", "r²SCAN": 198.34, "RPBE": 198.36, "PBEsol": 198.37}, {"member": "HfCl4", "note": "2p3/2 of Cl in HfCl4, bonded to Hf, and to Rh of the surface; its sort is unchecked against measurements", "r²SCAN": 198.36, "RPBE": 198.41}], "agreement": {"margin": 0.1, "all methods": {"on_each_member's_sign": {"agree": 4, "disagree": 0}, "on_each_pair's_order": {"agree": 5, "disagree": 0, "too_close_to_tell": 1}}, "RPBE against r²SCAN": {"on_each_member's_sign": {"agree": 4, "disagree": 0}, "on_each_pair's_order": {"agree": 5, "disagree": 0, "too_close_to_tell": 1}, "mean_difference": -0.01, "mean_absolute_difference_as_percent_of_the_mean_size": 0.0, "mean_absolute_difference_in_changes_between_members_as_percent_of_their_mean_size": 8.5}, "PBEsol against r²SCAN": {"on_each_member's_sign": {"agree": 3, "disagree": 0}, "on_each_pair's_order": {"agree": 3, "disagree": 0}, "mean_difference": -0.0467, "mean_absolute_difference_as_percent_of_the_mean_size": 0.1, "mean_absolute_difference_in_changes_between_members_as_percent_of_their_mean_size": 13.4}}}, {"quantity": "shift from the substrate's own line, of a surface atom that the species has changed, in eV", "methods_and_checks": ["Plane-wave PAW DFT in VASP 6.6.1, as the difference of total energies with and without a core hole, corrected on a surface for the hole's periodic images. Each functional takes the same structure, which r²SCAN+rVV10 in our DFT code relaxed, mostly from a learned potential's proposal. Each element's binding energies are tied to one measured line, so the functionals' agreement on their size shows little, and it's their changes between members that test them. The runs have a frozen core, and on our test molecules r²SCAN's 2p shifts of Al, Si, P and S were on average 6 to 7% larger than all-electron PySCF's, by up to 0.6 eV, and some metals' were off by as large a share or more. A small shift whose initial- and final-state parts nearly cancel can be off by a larger one. A member with unlike atoms of an element gives the sort that its note names. Unless the quantity names an element, that atom can be of another element from one member to the next, as the one that binds comes first. Outside metals each face has its own zero, its vacuum level, so a change of binding energy between faces includes that of their potentials, and spectra wouldn't show it as it stands. Members can differ in their site and coverage, and their own records have the known errors."], "members": [{"member": "SiCl4", "note": "3d5/2 of surface Rh bonded to 9 Rh, and to Cl of the species; its sort is unchecked against measurements", "r²SCAN": -0.44, "RPBE": -0.45, "PBEsol": -0.43}, {"member": "TiCl4", "note": "3d5/2 of surface Rh bonded to 9 Rh, and to Ti of the species; its sort is unchecked against measurements", "r²SCAN": 0.2, "RPBE": 0.15, "PBEsol": 0.1}, {"member": "ZrCl4", "note": "3d5/2 of surface Rh bonded to 9 Rh, and to Zr of the species; its sort is unchecked against measurements", "r²SCAN": -0.1, "RPBE": -0.13, "PBEsol": -0.17}, {"member": "HfCl4", "note": "3d5/2 of surface Rh bonded to 9 Rh, and to Cl and Hf of the species; its sort is unchecked against measurements", "r²SCAN": -0.27, "RPBE": -0.28}], "agreement": {"margin": 0.1, "all methods": {"on_each_member's_sign": {"agree": 2, "disagree": 0, "too_close_to_tell": 2}, "on_each_pair's_order": {"agree": 6, "disagree": 0}}, "RPBE against r²SCAN": {"on_each_member's_sign": {"agree": 3, "disagree": 0, "too_close_to_tell": 1}, "on_each_pair's_order": {"agree": 6, "disagree": 0}, "mean_difference": -0.025, "mean_absolute_difference_as_percent_of_the_mean_size": 9.9, "mean_absolute_difference_in_changes_between_members_as_percent_of_their_mean_size": 6.7}, "PBEsol against r²SCAN": {"on_each_member's_sign": {"agree": 1, "disagree": 0, "too_close_to_tell": 2}, "on_each_pair's_order": {"agree": 3, "disagree": 0}, "mean_difference": -0.0533, "mean_absolute_difference_as_percent_of_the_mean_size": 24.3, "mean_absolute_difference_in_changes_between_members_as_percent_of_their_mean_size": 17.2}}}]}